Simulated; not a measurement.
{"formula": "Sr2BiSe4", "space_group": "Pbam", "property": "plasma frequency and Fermi velocity", "method": {"name": "r²SCAN+rVV10", "program": "The DFT code and BoltzTraP2 26.3.1", "known_error": "In our tests on 28 metals, its plasma frequencies missed the measured ones by 13% in the median and were mostly too high, most of all in the magnets Fe and FeSn, at 1.7 and 2.6 times the measured."}, "notes": ["BoltzTraP2 interpolated the bands from 245 irreducible k-points. The sums over the Fermi surface are at 300 K, without spin–orbit coupling. The plasma frequency is Drude's, unscreened. All electrons are taken to have one mean free path λ, which isn't calculated. Correlations that make electrons heavier are left out."], "values": {"plasma_frequency_eV": 1.98, "rms_fermi_velocity_1e5_m_per_s": 2.68, "resistivity_times_mean_free_path_1e-16_ohm_m2": 41.2, "lowest_plasma_frequency_eV": 1.5, "highest_plasma_frequency_eV": 2.49, "resistivity_times_mean_free_path_along_best_axis_1e-16_ohm_m2": 29.1, "resistivity_times_mean_free_path_along_worst_axis_1e-16_ohm_m2": 53.1}, "structure": {"cell": {"a": 7.83, "b": 12.056, "c": 4.394}, "sites": [["Sr", "4g", 0.0979, 0.3167, 0], ["Bi", "2b", 0, 0, 0.5], ["Se", "4g", 0.2331, 0.0567, 0], ["Se", "4h", 0.1309, 0.7831, 0.5]], "relaxed_in": "r²SCAN+rVV10", "starting_structure": "a calculated one from the Alexandria database"}, "ground_state": {"method": "r²SCAN+rVV10", "program": "dft", "energy_above_hull_meV_per_atom": 105, "magnetic_order": "none"}, "notes_on_the_results": {"notes": ["The plasma frequency is 2.49 eV along b, 1.83 along a and 1.50 along c, with a root mean square of 1.98. On their own k-mesh, these sums have 0.62 states per eV and atom at the Fermi level.", "The resistivity times λ is 29.1 × 10⁻¹⁶ Ω m² along b, 50.8 along a and 53.1 along c, with a harmonic mean of 41.2."]}, "run_times": {"this_property": ["r²SCAN+rVV10 single point with band energies, 5 runs (14 atoms, 120 k-points): from 11 s (bands at 102 k-points) to 55 s (bands at 320 k-points) on 16 vCPUs, summing to 2.6 min.", "BoltzTraP2, band interpolation and Boltzmann transport, 3 runs (14 atoms, 4 bands): from 2 s (45 irreducible k-points) to 2 s (245 irreducible k-points) on 4 vCPUs (AMD EPYC), summing to 6 s.", "Together these used 43 vCPU-minutes."]}}